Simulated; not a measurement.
{"formula": "PtIn6Ge2O9", "space_group": "Fm-3m", "property": "shifts of the vibrations at Γ with pressure", "method": {"name": "harmonic modes at Γ, from force constants by perturbation theory in r²SCAN, in cells with 2% less and more volume, with the shape and atoms relaxed", "program": "The DFT code, with our own scripts for the modes and their slopes", "known_error": "In our tests on 14 insulators without moments, half of 62 measured slopes, all under 10 cm⁻¹ per GPa, were met within 0.4, and nine in ten within 1.1."}, "notes": ["A Grüneisen parameter is −d ln ν/d ln V, and a slope is that times the frequency over the bulk modulus, both at zero pressure and 0 K.", "In our tests, two codes' Grüneisen parameters differed by up to 0.15 for lines above 170 cm⁻¹, and mostly by up to 0.4 for those from 90 to 150, and none under 90 was compared. For a line near 90 cm⁻¹ that pressure softens fast, they were −5.9 and −4.4.", "Polar modes are taken at their transverse frequencies.", "The values leave out spin–orbit coupling.", "The remaining notes are on the crystal's structure and ground state.", "The gap of an oxide of Zn, Cd, In or tetravalent Sn in r²SCAN is often half the real one."], "values": {"highest_mode_slope_cm-1_per_GPa": 5.8, "highest_mode_gruneisen_parameter": 1.06, "least_gruneisen_parameter_of_modes_from_50_cm-1": 0.6, "modes": [{"frequency_cm-1": 75, "symmetry": "T1g", "allowed_in": "neither Raman nor infrared", "gruneisen_parameter": 0.7, "slope_cm-1_per_GPa": 0.4, "kinetic_energy_and_motion": "In 95%"}, {"frequency_cm-1": 102, "symmetry": "T1u", "allowed_in": "infrared", "gruneisen_parameter": 1.6, "slope_cm-1_per_GPa": 1.1, "kinetic_energy_and_motion": "In 43%, Pt 34%"}, {"frequency_cm-1": 106, "symmetry": "T2u", "allowed_in": "neither Raman nor infrared", "gruneisen_parameter": 1.8, "slope_cm-1_per_GPa": 1.3, "kinetic_energy_and_motion": "In 99%"}, {"frequency_cm-1": 134, "symmetry": "T2g", "allowed_in": "Raman", "gruneisen_parameter": 0.6, "slope_cm-1_per_GPa": 0.6, "kinetic_energy_and_motion": "In 73%, Ge 22%"}, {"frequency_cm-1": 142, "symmetry": "Eg", "allowed_in": "Raman", "gruneisen_parameter": 2.4, "slope_cm-1_per_GPa": 2.4, "kinetic_energy_and_motion": "In 98%"}, {"frequency_cm-1": 188, "symmetry": "T1u", "allowed_in": "infrared", "gruneisen_parameter": 2.49, "slope_cm-1_per_GPa": 3.3, "kinetic_energy_and_motion": "In 44%, Pt 42%"}, {"frequency_cm-1": 210, "symmetry": "T1u", "allowed_in": "infrared", "gruneisen_parameter": 2.41, "slope_cm-1_per_GPa": 3.6, "kinetic_energy_and_motion": "In 47%, O 23%, Ge 22%"}, {"frequency_cm-1": 220, "symmetry": "T2g", "allowed_in": "Raman", "gruneisen_parameter": 2.19, "slope_cm-1_per_GPa": 3.5, "kinetic_energy_and_motion": "Ge 48%, O 27%, In 25%; shifts GeO₄ groups"}, {"frequency_cm-1": 229, "symmetry": "T1g", "allowed_in": "neither Raman nor infrared", "gruneisen_parameter": 2.05, "slope_cm-1_per_GPa": 3.4, "kinetic_energy_and_motion": "O 95%; turns GeO₄ groups"}, {"frequency_cm-1": 238, "symmetry": "A1g", "allowed_in": "Raman", "gruneisen_parameter": 1.54, "slope_cm-1_per_GPa": 2.6, "kinetic_energy_and_motion": "In 100%"}, {"frequency_cm-1": 286, "symmetry": "T2u", "allowed_in": "neither Raman nor infrared", "gruneisen_parameter": 1.74, "slope_cm-1_per_GPa": 3.5, "kinetic_energy_and_motion": "O 99%; turns GeO₄ groups"}, {"frequency_cm-1": 328, "symmetry": "T1u", "allowed_in": "infrared", "gruneisen_parameter": 1.8, "slope_cm-1_per_GPa": 4.2, "kinetic_energy_and_motion": "O 93%; stretches In–O"}, {"frequency_cm-1": 349, "symmetry": "Eu", "allowed_in": "neither Raman nor infrared", "gruneisen_parameter": 1.0, "slope_cm-1_per_GPa": 2.5, "kinetic_energy_and_motion": "O 100%; bends GeO₄ groups"}, {"frequency_cm-1": 369, "symmetry": "T1u", "allowed_in": "infrared", "gruneisen_parameter": 0.89, "slope_cm-1_per_GPa": 2.4, "kinetic_energy_and_motion": "O 70%, Ge 28%; bends GeO₄ groups"}, {"frequency_cm-1": 395, "symmetry": "T2g", "allowed_in": "Raman", "gruneisen_parameter": 0.63, "slope_cm-1_per_GPa": 1.8, "kinetic_energy_and_motion": "O 84%; bends GeO₄ groups"}, {"frequency_cm-1": 403, "symmetry": "Eg", "allowed_in": "Raman", "gruneisen_parameter": 1.09, "slope_cm-1_per_GPa": 3.1, "kinetic_energy_and_motion": "O 98%; bends GeO₄ groups"}, {"frequency_cm-1": 717, "symmetry": "T2g", "allowed_in": "Raman", "gruneisen_parameter": 1.27, "slope_cm-1_per_GPa": 6.5, "kinetic_energy_and_motion": "O 84%, Ge 16%; stretches Ge–O antisymmetrically"}, {"frequency_cm-1": 741, "symmetry": "T1u", "allowed_in": "infrared", "gruneisen_parameter": 1.29, "slope_cm-1_per_GPa": 6.8, "kinetic_energy_and_motion": "O 86%; stretches Ge–O antisymmetrically"}, {"frequency_cm-1": 754, "symmetry": "A2u", "allowed_in": "neither Raman nor infrared", "gruneisen_parameter": 1.03, "slope_cm-1_per_GPa": 5.5, "kinetic_energy_and_motion": "O 100%; stretches Ge–O symmetrically"}, {"frequency_cm-1": 772, "symmetry": "A1g", "allowed_in": "Raman", "gruneisen_parameter": 1.06, "slope_cm-1_per_GPa": 5.8, "kinetic_energy_and_motion": "O 100%; stretches Ge–O symmetrically"}], "bulk_modulus_GPa": 140}, "structure": {"cell": {"a": 10.1}, "sites": [["Pt", "4a", 0, 0, 0], ["In", "24e", 0.2615, 0, 0], ["Ge", "8c", 0.25, 0.25, 0.25], ["O", "4b", 0.5, 0.5, 0.5], ["O", "32f", 0.3504, 0.3504, 0.3504]], "relaxed_in": "r²SCAN", "starting_structure": "a measured one from the Crystallography Open Database"}, "ground_state": {"method": "r²SCAN", "program": "dft", "energy_above_hull_meV_per_atom": 0, "magnetic_order": "none"}, "notes_on_the_results": {"notes": ["A separate calculation of its harmonic spectrum, by frozen waves, found no imaginary mode at its own wavevectors."]}, "run_times": {"this_property": ["r²SCAN relaxation in a fixed cell, 3 runs (18 atoms, 6×6×6 k-mesh): from 7 s (1 step) to 15 s (4 steps) on 16 vCPUs (AMD EPYC), summing to 33 s.", "r²SCAN DFPT Γ-point phonons with their ground state, 3 runs (18 atoms, 4×4×4 k-mesh): 32 to 36 s each on 16 vCPUs (AMD EPYC), summing to 1.7 min.", "Together these used 36 vCPU-minutes."]}}